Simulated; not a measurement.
{"formula": "Rb3TeO3F3", "space_group": "R3", "property": "electric field gradients and quadrupole couplings", "method": {"name": "r²SCAN", "program": "dft", "known_error": "In our tests on 74 crystals, 83 quadrupole couplings of various elements lay typically 10% from the measured ones, and within 25% four times in five, though small ones can be far off."}, "notes": ["The gradients are for atoms at rest. Vzz is the tensor's principal value of largest size. A coupling is the size of eQVzz/h, for the isotope's tabulated quadrupole moment Q (Stone, IAEA, INDC(NDS)-0833, 2021). A site's number counts its element's sites in the structure's order.", "Spin–orbit coupling is left out, which can move the gradients at and beside Te. In our tests it moved some heavy elements' by next to nothing, and Bi's in Bi₂Se₃ by over half.", "The remaining notes are on the crystal's structure and ground state.", "The gap in r²SCAN is typically 20 to 30% too narrow, by our tests."], "structure": {"cell": {"a": 6.51, "c": 15.574}, "sites": [["Rb", "3a", 0, 0, 0], ["Rb", "3a", 0, 0, 0.2403], ["Rb", "3a", 0, 0, 0.4968], ["Te", "3a", 0, 0, 0.7537], ["O", "9b", 0.0477, 0.4659, 0.4711], ["F", "9b", 0.1547, 0.7396, 0.3303]], "relaxed_in": "r²SCAN", "starting_structure": "a calculated one from the Open Quantum Materials Database"}, "values": {"sites": {"Rb1": {"Vzz_1e21_V_per_m2": -0.44, "asymmetry": 0.0, "Vzz_axis": "along c", "isotope": "87Rb", "quadrupole_coupling_size_MHz": 1.43, "highest_NQR_line_MHz": 0.713}, "Rb2": {"Vzz_1e21_V_per_m2": 1.65, "asymmetry": 0.0, "Vzz_axis": "along c", "isotope": "87Rb", "quadrupole_coupling_size_MHz": 5.34, "highest_NQR_line_MHz": 2.67}, "Rb3": {"Vzz_1e21_V_per_m2": 3.73, "asymmetry": 0.0, "Vzz_axis": "along c", "isotope": "87Rb", "quadrupole_coupling_size_MHz": 12.0, "highest_NQR_line_MHz": 6.02}, "Te": {"Vzz_1e21_V_per_m2": 27.9, "asymmetry": 0.0}, "O": {"Vzz_1e21_V_per_m2": 14.1, "asymmetry": 0.08, "isotope": "17O", "quadrupole_coupling_size_MHz": 8.72, "highest_NQR_line_MHz": 2.61}, "F": {"Vzz_1e21_V_per_m2": 13.4, "asymmetry": 0.02}}}, "ground_state": {"method": "r²SCAN", "program": "dft", "energy_above_hull_meV_per_atom": 0, "magnetic_order": "none"}, "run_times": {"this_property": ["r²SCAN single point with electric field gradients (10 atoms, 6×6×6 k-mesh): 18 s on 4 vCPUs (Intel Xeon)."]}}